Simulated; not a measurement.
{"formula": "C8H24O4P2S", "space_group": "P4_2/nmc", "property": "band gap", "method": {"name": "HSE06, without phonons or spin–orbit coupling, but for the values that name the coupling", "program": "dft", "known_error": "In our tests on crystals of molecules or rare-gas atoms, HSE06's gap was 2 to 4.6 eV narrower than our G₀W₀'s and 3.8 narrower than one measured band gap, though 0.3 above one edge of absorption."}, "structure": {"origin_choice": 2, "cell": {"a": 7.274, "c": 12.026}, "sites": [["C", "8g", 0.25, 0.0579, 0.501], ["C", "8g", 0.25, 0.0483, 0.8233], ["H", "8g", 0.25, 0.0922, 0.7369], ["H", "8g", 0.25, 0.5718, 0.4553], ["H", "16h", 0.0312, 0.6264, 0.6605], ["H", "16h", 0.0731, 0.1277, 0.0532], ["P", "4d", 0.25, 0.25, 0.409], ["O", "8g", 0.25, 0.5824, 0.1784], ["S", "2a", 0.75, 0.25, 0.75]], "relaxed_in": "r²SCAN+rVV10", "starting_structure": "a measured one from the Crystallography Open Database"}, "values": {"band_gap_eV": 5.79, "gap_type": "direct", "valence_top_at": "Γ", "conduction_bottom_at": "Γ", "least_direct_gap_eV": 5.79, "band_gap_with_spin_orbit_eV": 5.79}, "ground_state": {"method": "r²SCAN+rVV10", "program": "dft", "energy_above_hull_meV_per_atom": 119, "band_gap_eV": 4.62, "magnetic_order": "none"}, "notes_on_the_results": {"notes": ["The valence bands are as high at M, to within 0.01 eV.", "Spin–orbit coupling doesn't change the gap in r²SCAN on this structure, and so is taken not to change HSE06's.", "The remaining notes are on the crystal's structure and ground state.", "Its volume ends 6% smaller than in the measured structure from which it began. The calculation leaves out thermal and zero-point expansion."]}, "run_times": {"this_property": ["HSE06 single point with band energies (78 atoms, 8 k-points, bands at 3 k-points): 31 s on 16 vCPUs (AMD EPYC).", "r²SCAN single point (78 atoms, 16 k-points): 19 s on 4 vCPUs (AMD EPYC).", "r²SCAN single point (78 atoms, 75 k-points): 9 s on 16 vCPUs (AMD EPYC).", "r²SCAN single point with band energies, 2 runs (78 atoms, 16 k-points): 8 s (bands at 6 k-points) and 17 s (bands at 29 k-points) on 16 vCPUs (AMD EPYC).", "r²SCAN+SOC single point with band energies (78 atoms, 16 k-points, with a search for the band edges over many further k-points): 25 s on 16 vCPUs (AMD EPYC).", "Together these used 25 vCPU-minutes.", "Of these, the runs added for a study of the band edges with spin–orbit coupling (methods run: r²SCAN, r²SCAN+SOC) used 17 vCPU-minutes.", "A calculation may also rest on runs that weren't added for it."]}}